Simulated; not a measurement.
{"formula": "Mn(PO4)(OH)", "space_group": "P-1", "property": "band gap", "method": {"name": "HSE06, without phonons or spin–orbit coupling", "program": "dft", "known_error": "In our tests on 44 magnetic insulators of 3d metals, HSE06 missed the measured gap, mostly an edge of absorption, by 0.7 eV on average, and was usually too wide."}, "notes": ["The least direct gap is taken within one spin.", "Excitations within a partly filled d shell can absorb light far below this gap.", "Coordinates of k are in the reciprocal axes of the conventional cell.", "The remaining notes are on the crystal's structure and ground state.", "r²SCAN+U can choose the wrong magnetic order, or give one to a crystal that really has none."], "structure": {"cell": {"a": 5.094, "b": 5.094, "c": 7.023, "alpha": 106.29, "beta": 107.32, "gamma": 100.7}, "sites": [["Mn", "1a", 0, 0, 0], ["Mn", "1b", 0, 0, 0.5], ["H", "2i", 0.3102, 0.9294, 0.3028], ["P", "2i", 0.3231, 0.6742, 0.7553], ["O", "2i", 0.1096, 0.6876, 0.8689], ["O", "2i", 0.1032, 0.9103, 0.2547], ["O", "2i", 0.2461, 0.3721, 0.5935], ["O", "2i", 0.3193, 0.8931, 0.6383], ["O", "2i", 0.3694, 0.2467, 0.0848]], "relaxed_in": "r²SCAN+U (U = 1.7 eV on Mn)", "starting_structure": "a calculated one from the Alexandria database"}, "values": {"band_gap_eV": 2.64, "gap_type": "between opposite spins", "valence_top_at": "zone-boundary point k = (0, 0.5, −0.5)", "conduction_bottom_at": "zone-boundary point k = (0.5, 0, 0)", "least_direct_gap_eV": 2.66, "least_direct_gap_at": "Γ", "sizes_of_the_largest_moments_within_atomic_spheres_μB": {"Mn": 2.62}}, "ground_state": {"method": "r²SCAN+U", "program": "dft", "energy_above_hull_meV_per_atom": 9, "band_gap_eV": 1.49, "magnetic_order": "ferromagnetic"}, "notes_on_the_results": {"notes": ["The valence top is in the minority spin, and the conduction bottom in the other.", "The remaining notes are on the crystal's structure and ground state.", "The gap depends on the magnetic order: on the k-points of the final runs in r²SCAN+U, an order with opposed spins at +1.1 meV per Mn has a gap about 0.3 eV wider than the given order's."]}, "run_times": {"this_property": ["HSE06 single point with band energies (16 atoms, 48 k-points, bands at 4 k-points, spin-polarised): 21 s on 16 vCPUs (AMD EPYC)."]}}